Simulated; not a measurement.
{"formula": "TiO2", "space_group": "C2/m", "property": "point defect", "of": {"defect": "interstitial Li"}, "method": {"name": "HSE06 supercell at one k-point, with the atoms held where r²SCAN left them after a search in PBEsol, and corrected for its size", "program": "VASP 6.6.1, with our DFT code for the band gap and the permittivities, and pydefect 0.10.1 for the correction", "known_error": "This sort of defect wasn't checked systematically, but donors' levels deeper than 0.1 eV were 0.3 eV from measured ones on average, and anion vacancies' 0.5 eV."}, "notes": ["Charges from +1 to −1 were calculated, in a supercell of 96 atoms whose images lie 9.9 Å apart. There, at one mean-value k-point, away from Γ, VASP relaxed four defect structures with PBEsol, and then, with r²SCAN, the best at each charge that the defect held. A relaxation stops, often at its first step in the second functional, once it is predicted to gain under 4 meV more in the first or 8 meV in the second, and that gain is counted. One that runs out of steps may have up to 50 meV left. The size correction (after Kumagai and Oba) uses a static permittivity of 26 to 32 by axis.", "Only its likeliest places were calculated, so a lower one may have been missed. Only the nearest neighbours are listed, so longer bonds may be left out.", "In such a compound of Ti, HSE06's gap may be too wide as well as too narrow, and the levels' depths err with it.", "The remaining notes are on the crystal's structure and ground state.", "In a wide-gap oxide of Ti, V, Nb, Ta, Mo or W, the gap in r²SCAN is typically 0 to 15% below the measured edge of absorption, by our tests."], "caution": "Some of these results are doubtful; see the notes after them.", "values": {"host_band_gap_eV": 4.38, "stable_charges": [1, 0], "further_charges_may_be_stable": true, "transition_levels": [{"charges": "+1/0", "above_valence_band_eV": 4.2, "below_conduction_band_eV": 0.18}]}, "structure": {"cell": {"a": 12.187, "b": 3.733, "c": 6.561, "beta": 107.01}, "sites": [["Ti", "4i", 0.1007, 0, 0.2097], ["Ti", "4i", 0.1944, 0, 0.7827], ["O", "4i", 0.0583, 0, 0.8705], ["O", "4i", 0.133, 0, 0.5036], ["O", "4i", 0.264, 0, 0.1531], ["O", "4i", 0.3615, 0, 0.7942]], "relaxed_in": "r²SCAN", "starting_structure": "a calculated one from the Materials Project"}, "ground_state": {"method": "r²SCAN", "program": "our DFT code", "energy_above_hull_meV_per_atom": 0, "magnetic_order": "none"}, "notes_on_the_results": {"notes": ["VASP then ran HSE06 on two of the defect's structures and on the perfect cell, with the atoms held. Those are the states that were stable in r²SCAN or might become so, and the hybrid hasn't tested any other charge. The valence-band top is the perfect cell's highest level, moved by r²SCAN's step from its k-point to the true top, and the gap of 4.4 eV is HSE06's by our DFT code.", "As the Fermi level rises through the gap, the defect's charge goes from +1 to 0. (+1/0) lies 4.20 eV above the valence-band top and 0.18 eV below the conduction-band bottom. No negative state was found to be stable in the gap (but no starting structure put a second electron into the first one's distortion).", "Counting from the valence-band top, the study from r²SCAN's energies, in the same gap, has (+1/0) at 4.17 eV. That study's energy at a charge of 0 isn't plain r²SCAN's, whose self-interaction tends to spread a carrier. The trapped electron's energy is taken from its orbital, as calculated in the same structure without that carrier. Not all of that study's levels are settled.", "At a charge of +1, it has 4 O at 2.17 to 2.35 Å. At a charge of 0, with one unpaired electron and 41% of the atoms' spin on one Ti, it has 4 O at 2.13 to 2.35 Å.", "At a charge of 0, HSE06 leaves a force of 0.8 eV/Å, net of any in the perfect cell, on an atom, so that state might gain up to some tenths of an eV by relaxing.", "Another form of this crystal is 2 meV per atom lower, so this one may be unstable to a distortion that this supercell can't hold."]}, "run_times": {"this_property": ["Our DFT code, r²SCAN single point (12 atoms, 72 k-points): 7 s on 4 vCPUs (AMD EPYC).", "Our DFT code, HSE06 single point with band energies (12 atoms, 36 k-points, bands at 6 k-points): 52 s on 16 vCPUs (AMD EPYC).", "Our DFT code, r²SCAN single point with band energies (12 atoms, 135 k-points, bands at 4 k-points): 7 s on 4 vCPUs (AMD EPYC).", "Our DFT code, r²SCAN DFPT Γ-point phonons, permittivity and Born charges with their ground state (12 atoms, 72 k-points, further k-points of its own for the field's response): 17 s on 16 vCPUs (AMD EPYC).", "pydefect, finite-size charge corrections, 12 runs: 2 to 3 s each on 4 vCPUs (Intel Xeon), summing to 26 s.", "Its runs, timed or not, include those on the perfect crystal, and the semilocal search for the defect's structures."]}}